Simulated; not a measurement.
{"formula": "Mg5TiPd6", "space_group": "Cmmm", "property": "relaxed structure and formation energy", "method": {"name": "r²SCAN", "program": "dft", "known_error": "On alloys and other crystals with few anions or none in our tests, it missed measured formation enthalpies by 0.05 eV per atom and volumes by 1.5% on average. Its competing phases and elements may have used any of our builds. Put on one zero, their energies agreed within 0.13 meV per atom in nine of ten, but about one magnetic run in fifty ended in another state."}, "notes": ["A learned potential took the relaxation's first steps, and DFT finished it. No distortion of lower symmetry was looked for, except any that an order of spins or orbitals brings, so the crystal may be unstable against one.", "The hull is built from a list of measured and predicted phases of these elements, in the same method. Most of those were relaxed by a learned potential and then loosely by DFT, which in a few left the potential's cell as it was.", "In our tests the cohesive energies of 22 transition metals missed by 0.4 eV per atom on average, and a compound carries its elements' errors in proportion.", "The states at the Fermi level are averaged over about 0.1 eV.", "A label such as Mg1 counts that element's sites, in the structure's order.", "The formation energy is relative to hcp Mg, ω-Ti (lower in r²SCAN than its usual form) and fcc Pd (ferromagnetic in r²SCAN, unlike the real metal; the moments lower that metal by about 10 meV per Pd atom).", "Our list of phases has no other structure of this formula, so none was compared."], "values": {"formation_energy_eV_per_atom": -0.685, "energy_above_hull_meV_per_atom": 5, "cohesive_energy_eV_per_atom": 3.84, "band_gap_eV": 0.0, "states_at_fermi_level_per_eV_per_atom": 0.45, "unenhanced_sommerfeld_coefficient_mJ_per_K2_per_mol_of_atoms": 1.07, "density_g_per_cm3": 7.11, "volume_Å3_per_atom": 15.73, "magnetic_order": "none", "dimensions_of_bonding": 3, "is_polar": false, "nearest_neighbours_Å": {"Mg–Pd": 2.68, "Ti–Pd": 2.68}, "neighbours": {"Mg1": "8 Pd (4 at 2.68 and 4 at 2.77 Å), 2 Ti at 3.09 Å and 4 Mg at 3.19 Å", "Mg2": "8 Pd (4 at 2.74, 2 at 2.77 and 2 at 2.80 Å) and 6 Mg (2 at 3.09, 2 at 3.19 and 2 at 3.20 Å)", "Mg3": "8 Pd (4 at 2.73, 2 at 2.74 and 2 at 2.76 Å) and 4 Mg (2 at 3.09 and 2 at 3.13 Å)", "Ti": "8 Pd (4 at 2.68 and 4 at 2.70 Å) and 2 Mg at 3.09 Å", "Pd1": "2 Ti at 2.70 Å, 6 Mg (2 at 2.74 and 4 at 2.77 Å) and 6 Pd (1 at 2.97, 4 at 3.14 and 1 at 3.20 Å)", "Pd2": "1 Ti at 2.68 Å, 7 Mg at 2.68 to 2.80 Å and 4 Pd (1 at 3.07, 1 at 3.10 and 2 at 3.14 Å)"}, "lowest_mixture_of_other_formulas": [{"formula": "MgPd", "space_group": "Pm-3m", "share_of_atoms": 0.833, "formation_energy_eV_per_atom": -0.717, "structure_is_from": "the Materials Project"}, {"formula": "Ti2Pd3", "space_group": "Cmcm", "share_of_atoms": 0.104, "formation_energy_eV_per_atom": -0.616, "structure_is_from": "the Materials Project"}, {"formula": "Ti2Pd", "space_group": "I4/mmm", "share_of_atoms": 0.062, "formation_energy_eV_per_atom": -0.453, "structure_is_from": "the Materials Project"}], "energy_above_that_mixture_meV_per_atom": 5}, "structure": {"cell": {"a": 4.51, "b": 13.554, "c": 6.177}, "sites": [["Mg", "2a", 0, 0, 0], ["Mg", "4i", 0, 0.3337, 0], ["Mg", "4j", 0, 0.3303, 0.5], ["Ti", "2d", 0, 0, 0.5], ["Pd", "4l", 0, 0.5, 0.2592], ["Pd", "8n", 0, 0.1615, 0.2511]], "relaxed_in": "r²SCAN", "before_relaxation": {"source": "a calculated one from the Alexandria database", "space_group": "Cmmm", "cell": {"a": 4.498, "b": 13.522, "c": 6.359}, "sites": [["Mg", "2a", 0, 0, 0], ["Mg", "4i", 0, 0.3339, 0], ["Mg", "4j", 0, 0.3308, 0.5], ["Ti", "2d", 0, 0, 0.5], ["Pd", "4l", 0, 0.5, 0.2605], ["Pd", "8n", 0, 0.1621, 0.2514]]}}, "notes_on_the_results": {"notes": ["The relaxed crystal is itself among the listed phases, one from Alexandria.", "No lower state came from starting with parallel or opposed spins."]}, "run_times": {"relaxation_and_ground_state": ["The learned potential PET-MAD, first guess at the structure, which DFT may not use (12 atoms): 12 s on 4 vCPUs (Intel Xeon).", "r²SCAN single point, 12 runs: from 7 s (12 atoms, 162 k-points, light settings) to 2.8 min (24 atoms, 100 k-points, spin-polarised, light settings) on 4 vCPUs, summing to 10 min.", "r²SCAN relaxation, 2 runs (12 atoms): 29 s (192 k-points, 5 steps) and 71 s (480 k-points, 9 steps) on 4 vCPUs.", "r²SCAN single point with band energies (12 atoms, 240 k-points, bands at 214 k-points): 35 s on 4 vCPUs (AMD EPYC 9R45).", "Together these used 52 vCPU-minutes."]}}